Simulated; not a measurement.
{"formula": "Ca3Mn2Cu2Sb4", "space_group": "P-3m1", "property": "magnetic ground state among collinear orders", "method": {"name": "r²SCAN", "program": "dft", "known_error": "On metals of V to Ni other than oxides and halides in our tests, it told rightly whether a magnet has a net moment or is an antiferromagnet in 82 of 96, made strong magnets' net moments 14% too large on average, and gave moments to 13 of 22 that have no magnetic order. Its competing phases and elements may have used any of our builds. Put on one zero, their energies agreed within 0.13 meV per atom in nine of ten, but about one magnetic run in fifty ended in another state."}, "notes": ["The moments are spins alone, and a site's is that within a sphere whose radius is about 0.4 of its atom's shortest bond.", "The values with spin–orbit coupling rest on a further run, with no atom moved and the spins started along c. All the others leave it out.", "Plain r²SCAN's moments in the antiferromagnetic metals that we tested were about right where the measured ones are large, but 1 to 2 μB too high where those are about 2 μB or less. Plain r²SCAN also gives moments, small or large, to many metals that have no magnetic order."], "caution": "Some of these results are doubtful; see the notes after them.", "values": {"magnetic_order": "antiferromagnetic", "kind_of_order_is_decided_in_this_method": true, "net_moment_μB_per_formula_unit": 0.0, "site_moments_μB": {"Mn": [4.22, -4.22]}, "with_spin_orbit": {"sizes_of_spin_moments_μB": {"Mn": 4.21}}, "without_it_on_the_same_k_points": {"sizes_of_spin_moments_μB": {"Mn": 4.21}}, "list_of_orders": [{"order": "spins opposed in 2/3 of the Mn–Mn pairs at 3.21 Å, 1/3 at 5.51 Å and 1/3 at 14.12 Å", "energy_meV_per_magnetic_atom": -220}, {"order": "spins opposed in 2/3 of the Mn–Mn pairs at 3.21 Å, none at 5.51 Å and 1/3 at 14.12 Å", "energy_meV_per_magnetic_atom": -213}, {"order": "spins opposed in 2/3 of the Mn–Mn pairs at 3.21 Å, none at 5.51 Å and 2/3 at 14.12 Å", "energy_meV_per_magnetic_atom": -212}, {"order": "spins opposed in all of the Mn–Mn pairs at 3.21 Å, all at 5.51 Å and all at 14.12 Å", "energy_meV_per_magnetic_atom": -210}, {"order": "the ground state's order (spins opposed in all of the Mn–Mn pairs at 3.21 Å, all at 5.51 Å and none at 14.12 Å)", "energy_meV_per_magnetic_atom": -210}, {"order": "parallel spins", "energy_meV_per_magnetic_atom": 0}]}, "structure": {"cell": {"a": 4.462, "c": 15.733}, "sites": [["Ca", "1a", 0, 0, 0], ["Ca", "2c", 0, 0, 0.2608], ["Mn", "2d", "1/3", "2/3", 0.4448], ["Cu", "2d", "1/3", "2/3", 0.8673], ["Sb", "2d", "1/3", "2/3", 0.1303], ["Sb", "2d", "1/3", "2/3", 0.6176]], "relaxed_in": "r²SCAN", "starting_structure": "a calculated one from the Alexandria database"}, "ground_state": {"method": "r²SCAN", "program": "dft", "energy_above_hull_meV_per_atom": 1}, "notes_on_the_results": {"notes": ["By their coarse meshes of k-points, the list's energies can be several meV off.", "Spins are opposed in all of the Mn–Mn pairs at 3.11 Å and in none at 4.46 Å. The spins form (001) layers 1.7 to 14.0 Å apart, two up and two down.", "This is the lowest state found from nine collinear starts. The list's distances and energies, per Mn, are from rougher runs with fewer k-points, on the structure relaxed from parallel spins. With the two compared states relaxed and with the full k-points, this state lies 236 meV per Mn below parallel spins. The list leaves out further states, from −155 up.", "The ground state's bands, in r²SCAN, touch or overlap only slightly, and that functional can close a real gap.", "Spin–orbit coupling takes the ground state's density of states at the Fermi level from 0.03 to 0.08 per eV per atom."]}}